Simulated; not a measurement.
{"formula": "K4Na2Si6O15", "space_group": "C2/c", "property": "point defect", "of": {"defect": "Tb on Na's site"}, "method": {"name": "r²SCAN supercell at one k-point, searched from several starting structures in PBEsol, relaxed in VASP, given its energies by single points in our DFT code, corrected for its size, and set against HSE06's band edges, with the 4f electrons of Tb held in the core, as many as Tb³⁺ has", "program": "VASP 6.6.1 for the supercells' structures, with our DFT code for their energies, our DFT code for the band edges and the permittivity, and pydefect 0.10.1 for the correction", "known_error": "This sort of defect wasn't checked systematically, but donors' levels deeper than 0.1 eV were 0.4 eV from measured ones on average, and anion vacancies' 0.6 eV; any level at which the 4f shell of Tb gains or loses an electron is missing, and so is any charge that needs one; formation energies were 0.5 eV off for Schottky and Frenkel pairs, nearly all in halides, and a like calculation of neutral oxygen vacancies was 0.8 eV off. All those tests but the oxygen vacancies' had VASP's energies for the supercells, and not our DFT code's. The cells weren't relaxed again in our DFT code, which would usually change the energies only slightly."}, "notes": ["Charges from +2 to 0 were calculated, in a supercell of 108 atoms whose images lie 10.5 Å apart. There, at one mean-value k-point, away from Γ, VASP relaxed eleven defect structures with PBEsol, and then, with r²SCAN, the best at each charge that the defect held. A relaxation stops, often at its first step in the second functional, once it is predicted to gain under 4 meV more in the first or 8 meV in the second, and that gain is counted. One that runs out of steps may have up to 50 meV left. The size correction (after Kumagai and Oba) uses a static permittivity of 5.1 to 6.9 by axis.", "The 4f electrons of Tb are held in the core, so any band edge, level or trapping that they would bring is left out.", "The remaining notes are on the crystal's structure and ground state.", "The gap in r²SCAN is typically 20 to 30% too narrow, by our tests."], "caution": "Some of these results are doubtful; see the notes after them.", "values": {"host_band_gap_eV": 5.99, "stable_charges": [2, 1], "further_charges_may_be_stable": true, "transition_levels": [{"charges": "+2/+1", "above_valence_band_eV": null, "below_conduction_band_eV": null}], "formation_energy_with_fermi_level_at_valence_band_top_eV": {"+2": -6.57, "+1": null}, "formation_energy_with_fermi_level_in_mid_gap_eV": -0.59, "growth_for_these_energies": {"favours_the_defect": "most", "chemical_potentials_from_elements_at_0_K_eV": {"Tb": -3.59, "Na": -0.92}, "in_equilibrium_with": ["elemental Si", "solid KNaSi₂O₅ from the Materials Project", "solid K₂Si₂O₅ (structure by analogy)", "solid K₂Si₄O₉ from the Materials Project", "solid K₃TbSi₂O₇ from the Materials Project"]}, "unpaired_electrons_outside_4f_shells": {"+2": 0, "+1": 1}}, "structure": {"cell": {"a": 19.759, "b": 7.329, "c": 12.685, "beta": 117.91}, "sites": [["K", "8f", 0.0634, 0.1257, 0.1686], ["K", "8f", 0.2479, 0.3167, 0.1634], ["Na", "8f", 0.0813, 0.4121, 0.5904], ["Si", "8f", 0.0665, 0.2463, 0.887], ["Si", "8f", 0.1507, 0.1076, 0.5007], ["Si", "8f", 0.1746, 0.4531, 0.3856], ["O", "4e", 0, 0.7249, 0.25], ["O", "8f", 0.0422, 0.3157, 0.9815], ["O", "8f", 0.0867, 0.0254, 0.8961], ["O", "8f", 0.1321, 0.3089, 0.435], ["O", "8f", 0.1441, 0.1144, 0.6194], ["O", "8f", 0.1457, 0.3434, 0.9021], ["O", "8f", 0.1596, 0.4164, 0.2545], ["O", "8f", 0.234, 0.04, 0.5144]], "relaxed_in": "r²SCAN", "starting_structure": "a measured one from the Crystallography Open Database"}, "ground_state": {"method": "r²SCAN", "program": "our DFT code", "energy_above_hull_meV_per_atom": 4, "magnetic_order": "none"}, "notes_on_the_results": {"notes": ["Aligned by the mean electrostatic potential, HSE06's valence-band top lies 0.82 eV below r²SCAN's, and its conduction-band bottom 0.27 eV above r²SCAN's, whose gap is 4.90 eV with the supercell's settings. Unless it is said below, a deep level stays put while those edges move, so its depth changes by that edge's shift.", "The formation energies and levels are from single points in our DFT code with r²SCAN, at the same k-point, on the structures that VASP relaxed: the perfect cell's and the defect's at charges of +2, +1 and 0, and also as the trapped electron distorts it. The elements' energies are our DFT code's too, as the chemical potentials are. The structures, the spins, the orbitals that decide which states count, the band masses and the relaxation that follows a capture are VASP's. So are r²SCAN's own gap and band edges above. Our DFT code holds the 4f electrons of Tb in the core too, with an f projector that was set by agreement with VASP.", "It isn't known whether the defect can turn negative.", "At a charge of +2, it has 5 O at 2.15 to 2.53 Å, where Na had 5 O at 2.28 to 2.70 Å. At a charge of +1 the defect has the localised electron. 66% of its orbital is on one Tb, with 9% on one K nearby. The Tb's 6 bonds to O, of 2.15 to 2.69 Å, change by between −0.01 and +0.43 Å. The Tb moves 0.31 Å relative to those neighbours.", "The competing phases have Tb only as trivalent, so a real phase with another valence could raise the defect's least cost. These energies put the crystal 4 meV per atom above its competing phases of other formulas, which is within the functional's error, so it is taken as level with them, which narrows the chemical potentials' range or fixes them.", "The following capture's numbers are only for information, and aren't settled, since the energy of one of its two charges isn't. At a charge of +1 the defect can capture a hole from the valence-band top, which frees 4.30 eV. The atoms then move, by 4.8 amu^½ Å in mass-weighted distance, and give 1.24 eV to phonons, so the emission peaks at 3.06 eV. Of that relaxation, 0.37 eV is the correction for the cell's size, mostly for the ions' polarisation beyond it. The motion and its forces are only those within the cell. By the forces that set off that motion, the phonons' mean energy is 60 meV, and so the Huang–Rhys factor is 21. That makes the band 0.64 eV wide at half its height in the cold, and 0.71 eV at 300 K. The two states' parabolas cross 1.9 eV up, which is the classical barrier to capture without light. Any error in HSE06's gap passes into these energies.", "These further numbers aren't settled. A state at a charge of 0 isn't counted, since this method can't put a further, loosely held electron on the same footing as the trapped first one. If it is counted, then by r²SCAN's own states, at +2, +1 and 0, without the trapped one, (+1/0) lies 0.20 eV below the conduction-band bottom. A carrier in a wide orbital is counted from its band edge there, and moves with it from r²SCAN to HSE06. The energy of so spread an electron depends on the cell. At its one k-point, the perfect crystal's lowest empty level lies 0.34 eV above the conduction-band bottom.", "At a charge of +1 the electron settles deeply on Tb, whose empty d levels r²SCAN may put far too low, so that charge's energy and levels aren't settled. Whether a charge more negative than +1 is stable isn't known, since that turns on an energy that this method can't give.", "These numbers aren't settled, and are only for information. With the Fermi level at the valence-band top, the formation energy came out at −2.28 eV at a charge of +1 and 3.50 eV or less at 0. A bound isn't a run's energy, but that of the next charge with a weakly bound carrier added. A localised carrier's energy is from an orbital of the distorted cell without it, and moves with its band edge from r²SCAN to HSE06. Counted from the valence-band top, the runs put the level (+2/+1) at 4.30 eV.", "O₂ is taken as no richer than at 1000 K and 1 bar, and all else is at 0 K. With the Fermi level less than 3.29 eV above the valence-band top its energy is below zero, so it would form until it had pushed the Fermi level back.", "Only the nearest neighbours are listed, so longer bonds may be left out. HSE06 often makes so wide a gap too narrow, by a few tenths of an eV or, in the widest, by over 2 eV, so levels may lie further from one edge or both than is given, and one just inside the true gap may be missed. The edges' error also passes into the formation energies of charged states, and of those with a shallow or localised carrier."]}, "run_times": {"this_property": ["Our DFT code, r²SCAN single point (54 atoms, 16 k-points): 23 s on 4 vCPUs (AMD EPYC).", "Our DFT code, HSE06 single point with band energies (54 atoms, 12 k-points, bands at 2 k-points): 6.3 min on 32 vCPUs (Intel Xeon).", "Our DFT code, r²SCAN single point with band energies (54 atoms, 30 k-points, bands at 4 k-points): 27 s on 4 vCPUs (Intel Xeon 6975P-C).", "Our DFT code, r²SCAN DFPT Γ-point phonons, permittivity and Born charges with their ground state (54 atoms, 16 k-points, further k-points of its own for the field's response): 2.1 min on 16 vCPUs (AMD EPYC).", "pydefect, finite-size charge corrections, 16 runs: 2 to 10 s each on 4 vCPUs (AMD EPYC), summing to 66 s.", "Our DFT code, r²SCAN single point, 4 runs (108 atoms, 1 k-point): from 13 s (charged cell) to 31 s (spin-polarised, charged cell) on 16 vCPUs (Intel Xeon), summing to 92 s.", "Our DFT code, r²SCAN single point (108 atoms, 1 k-point): 35 s on 4 vCPUs (Intel Xeon).", "Our DFT code, r²SCAN single point with band energies (54 atoms, 30 k-points, bands at 12 k-points): 67 s on 4 vCPUs (Intel Xeon).", "Its runs, timed or not, include those on the perfect crystal, and any on an element, but not those behind its hull of competing phases."]}}